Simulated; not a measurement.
{"formula": "Na2NiF4", "space_group": "Pbca", "property": "orbital make-up of the electronic states", "method": {"name": "r²SCAN+U (U = 2.4 eV on Ni), with Löwdin's projections of the states", "program": "our DFT code", "known_error": "In our tests on eleven compounds of Cr to Ni, VASP's U, which acts on other orbitals than our DFT code's, gave the d states 1 to 9 points more of the valence edge, in one made the lowest empty state another band's, and moved the d states' centre up by up to 0.4 eV and the anion's p down by up to 0.6 in the five where those were compared, while another choice of orbitals often changes a share by 10 to 60% of itself."}, "notes": ["Our DFT code projects the states on free atoms' orbitals, made orthogonal by Löwdin's method, and our own script averages over energy, so counts and shares are approximate.", "A shell's centre is the mean energy of the middle 80% of its filled states, over all its element's atoms, and its marks are the means around their 10% and 90% points. Its count includes its share of the bonds, so a formally empty shell has one too.", "What a shell has below the lowest energy that is counted, as in the 2s bands of N, O and F, is left out, so its count can be short.", "Energies are from the valence-band top, and states are counted down to −12 eV. A shell may have gaps between its marks, so its centre is a mean and needn't be a level. Weight in a distant band can pull a mark far out, and the centre too.", "The U lowers the filled states of the shell that it acts on and raises the empty ones, so these figures depend on its size.", "The shares of the highest filled and the lowest empty state are means over any states that are degenerate with them. Those within 0.3 eV can differ, since a flatter band nearby can outweigh that state.", "The rest of the states lies in shells that aren't named, such as most elements' outer s, or in no orbital, as between the atoms. Most metals' empty p shells aren't projected on, so their neighbours' counts and shares take in part of that weight.", "The remaining notes are on the crystal's structure and ground state.", "In our tests on five chlorides and bromides, the gap in r²SCAN with a U was up to 1.5 eV too narrow. We have tested no fluoride, whose gap may be several eV too narrow.", "r²SCAN+U can choose the wrong magnetic order, or give one to a crystal that really has none."], "structure": {"cell": {"a": 5.382, "b": 5.605, "c": 11.386}, "sites": [["Na", "8c", 0.0043, 0.0696, 0.3477], ["Ni", "4a", 0, 0, 0], ["F", "8c", 0.0948, 0.035, 0.8333], ["F", "8c", 0.1944, 0.1992, 0.5367]], "relaxed_in": "r²SCAN+U (U = 2.4 eV on Ni)", "starting_structure": "a calculated one from the Alexandria database"}, "values": {"filled_shells": {"Ni 3d": {"electrons_per_atom": 8.2, "centre_eV": -1.52, "lower_mark_eV": -4.4, "upper_mark_eV": -0.1}, "F 2p": {"electrons_per_atom": 5.8, "centre_eV": -2.51, "lower_mark_eV": -4.2, "upper_mark_eV": -1.0}}, "shares_within_0.3_eV_of_the_valence_band_top_percent": {"Ni 3d": 67, "F 2p": 32, "the rest": 1}, "shares_within_0.3_eV_of_the_conduction_band_bottom_percent": {"Ni 3d": 88, "F 2p": 8, "the rest": 4}, "shares_of_the_highest_filled_state_percent": {"Ni 3d": 66, "F 2p": 34, "the rest": 1}, "shares_of_the_lowest_empty_state_percent": {"Ni 3d": 88, "F 2p": 6, "the rest": 6}}, "ground_state": {"method": "r²SCAN+U", "program": "our DFT code", "energy_above_hull_meV_per_atom": 15, "magnetic_order": "antiferromagnetic"}, "notes_on_the_results": {"notes": ["The remaining notes are on the crystal's structure and ground state.", "Another structure of this formula, one built by analogy with a form of Na₂CuF₄, in space group Pbam, lies 15 meV per atom below the crystal."]}, "run_times": {"this_property": ["Our DFT code, r²SCAN+U single point with density of states (28 atoms, 75 k-points, 550-point k-mesh for the density of states, spin-polarised): 82 s on 16 vCPUs (AMD EPYC)."]}}